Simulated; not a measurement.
{"formula": "CaPtIn3", "space_group": "I4mm", "property": "orbital make-up of the electronic states", "method": {"name": "r²SCAN, with Löwdin's projections of the states", "program": "our DFT code", "known_error": "In our tests on 61 crystals, our DFT code and VASP agreed within 0.05 eV on a centre and 1 point on a share nine times in ten, but another choice of orbitals often changes a share by 10 to 60% of itself, and typically moves a centre by 0.1 eV, or by 0.3 for an early metal's d and 0.7 for a metal's p."}, "notes": ["Our DFT code projects the states on free atoms' orbitals, made orthogonal by Löwdin's method, and our own script averages over energy, so counts and shares are approximate.", "A shell's centre is the mean energy of the middle 80% of its filled states, over all its element's atoms, and its marks are the means around their 10% and 90% points. Its count includes its share of the bonds, so a formally empty shell has one too.", "Energies are from the Fermi level, and states are counted down to −12 eV, or −17 for In 5s and In 5p. A shell may have gaps between its marks, so its centre is a mean and needn't be a level. Weight in a distant band can pull a mark far out, and the centre too.", "Densities of states are of both spins, and are converged to about 5%, except beside narrow peaks and in dips. Those at the Fermi level are averaged over about 0.1 eV, so beside a steep edge they take in its tail.", "The rest of the states lies in shells that aren't named, such as most elements' outer s, or in no orbital, as between the atoms. Most metals' empty p shells aren't projected on, so their neighbours' counts and shares take in part of that weight.", "The empty d shell of Ca is projected on for the shares, and not for the counts.", "The d shell of Ca is wide enough to take in part of the neighbours' states, so its weight at the Fermi level can be too high.", "These states are calculated without spin–orbit coupling, which would split In 5p and Pt 5d."], "values": {"filled_shells": {"Pt 5d": {"electrons_per_atom": 9.2, "centre_eV": -3.11, "lower_mark_eV": -4.3, "upper_mark_eV": -1.8}, "In 5s": {"electrons_per_atom": 1.2, "centre_eV": -5.62, "lower_mark_eV": -8.8, "upper_mark_eV": -1.5}, "In 5p": {"electrons_per_atom": 2.2, "centre_eV": -3.05, "lower_mark_eV": -7.2, "upper_mark_eV": -0.4}}, "states_at_the_fermi_level_per_eV_per_atom": 0.47, "mean_states_per_eV_per_atom_in_ranges_from_the_fermi_level": {"−1.5 to 0 eV": 0.46, "−0.3 to 0 eV": 0.49, "0 to 0.3 eV": 0.43, "0 to 1.5 eV": 0.29}, "shares_at_the_fermi_level_percent": {"In 5p": 59, "Ca 3d": 14, "Pt 5d": 12, "In 5s": 8, "the rest": 7}, "states_at_the_fermi_level_per_eV_per_atom_of_its_element": {"Ca 3d": 0.33, "Pt 5d": 0.29, "In 5s": 0.06, "In 5p": 0.46}}, "structure": {"cell": {"a": 4.404, "c": 12.625}, "sites": [["Ca", "2a", 0, 0, 0], ["Pt", "2a", 0, 0, 0.4117], ["In", "2a", 0, 0, 0.6191], ["In", "4b", 0, 0.5, 0.2816]], "relaxed_in": "r²SCAN", "starting_structure": "a calculated one from the Open Quantum Materials Database"}, "ground_state": {"method": "r²SCAN", "program": "our DFT code", "energy_above_hull_meV_per_atom": 93, "magnetic_order": "none"}, "notes_on_the_results": {"notes": ["Within 1.5 eV of the Fermi level the density of states, per eV and atom and averaged over about 0.1 eV, is highest (0.55) at −0.60 eV. Within 1.5 eV of the Fermi level it is lowest (0.18) at +1.40 eV."]}, "run_times": {"this_property": ["Our DFT code, r²SCAN single point with density of states, 2 runs (5 atoms, 9×9×9 k-mesh, 16×16×16 k-mesh for the density of states): 26 to 30 s each on 16 vCPUs (Intel Xeon).", "Of these, the runs added for the analysis of the shells (methods run: r²SCAN) used 8.0 vCPU-minutes.", "Of these, the runs added for the analysis of the Fermi level (methods run: r²SCAN) used 6.9 vCPU-minutes.", "A calculation may also rest on runs that weren't added for it."]}}